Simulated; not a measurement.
{"reaction": "AlPhCl2 → AlCl2 + Ph", "what": "Loss of Ph from dichloro(phenyl)aluminium as a radical, in the gas", "ligands": {"Ph": "phenyl"}, "about": "Each species is calculated as one uncharged molecule in vacuum, in its lowest form found, whatever its form in a real solid, liquid or vapour. Molecules are chosen to fill series, and some have never been made.", "series": ["Loss of Ph from MPhCl2 as a radical, in the gas", "Loss of X from AlCl2X as a radical, in the gas", "Loss of Ph from AlPhZ2 as a radical, in the gas"], "method": {"program": "The DFT code, in Gaussian basis sets, with all electrons and scalar relativity (X2C).", "structures": "Shapes, conformers and spins were searched with the learned potential OrbMol-v2. The lowest few of each spin were then relaxed in PBE0-D3(BJ), which also gave the harmonic vibrations. That used x2c-TZVPPall on C and H, and the energies' basis on other atoms.", "energies": "Single points on those structures, each with a search for lower electronic states, in x2c-TZVPPall (quadruple zeta from K on) with added diffuse functions, and with no counterpoise correction. Open shells are unrestricted, and so is a singlet where that lowers it. Each species has the spin that is lowest in ωB97M-V, which is the main method. ωB97M(2) is a double hybrid.", "CCSD(T)": "On restricted Hartree–Fock orbitals, in x2c-TZVPPall, plus MP2's change on going to x2c-QZVPPall with added diffuse functions. Hf to Hg instead have cc-pwCVTZ-PP and cc-pwCVQZ-PP, with core potentials. The valence is correlated, with any shells just under it, and the rest is frozen. It isn't extrapolated to a complete basis.", "thermal_terms": "An ideal gas at 1 bar, of rigid rotors with PBE0-D3(BJ)'s unscaled harmonic vibrations. The entropy of modes under about 100 cm⁻¹ is damped by Grimme's formula. Only one conformer counts, so entropies and free energies of floppy molecules are rough. All the methods share these terms, and the spin–orbit shift.", "charges_and_bond_orders": "Intrinsic charges and spin populations come from the DFT code's own form of intrinsic atomic orbitals, and bond orders are Wiberg–Mayer indices in similar orbitals.", "spin_orbit_coupling": "Only degenerate radicals' first-order lowering is counted, from their PBE0 orbitals, or for a free atom from the DFT code's built-in PBE atom."}, "check_against_measurements": "This reaction counts as unchecked, as the check had too few cases like it. On 36 measured main-group bond enthalpies (nearly all to H, halogens or alkyls, and none of them to Ga or In), ωB97M-V is off by a mean of 10 kJ/mol (3.1%), and passes the marks that were set beforehand.", "check_of_the_search": "Of 139 random reactions that were searched again, with 2.5 times the effort and other random starts, 0 of 263 species and 2 of 32 saddles came out over 4 kJ/mol lower. The largest fall in a barrier was 41 kJ/mol (13%). The reaction enthalpies moved by a mean of 0.1 kJ/mol (0.04%). That leaves out 1 whose repeat hadn't ended.", "products_less_reactants": {"enthalpy_at_298_K_kJ_per_mol": {"ωB97M-V": 401.8, "PBE0-D3(BJ)": 376.9, "r²SCAN-D4": 361.8, "ωB97M(2)": 399.5, "CCSD(T)": 394.5}, "agreement": "The 5 values agree on its sign. They span 40 kJ/mol, or 10% of ωB97M-V's.", "its_parts_kJ_per_mol": {"ωB97M-V electronic energy": 411.6, "spin–orbit shift": 0.0, "PBE0-D3(BJ) zero-point energy": -10.0, "heating to 298 K": 0.3}, "PBE0-D3(BJ)_entropy_at_298_K_J_per_mol_K": 183, "ωB97M-V_Gibbs_energy_at_1_bar_kJ_per_mol": {"298 K": 347, "500 K": 308, "700 K": 270}, "D3(BJ)_dispersion's_part_of_PBE0's_value_kJ_per_mol": 11.4}, "the_broken_bond_in_PBE0-D3(BJ)": {"ligand": "Ph", "distances_Å": {"Al–C": 1.918}, "bond_order": 0.82, "relaxed_force_constant_N_per_m": 267, "ligand's_intrinsic_charge_e": -0.31, "ligand's_Bader_charge_e": -0.71, "electronic_energy_to_part_the_unrelaxed_fragments_kJ_per_mol": 399, "their_relaxation_afterwards_kJ_per_mol": {"the rest": 0, "the ligand": -13}}, "ceilings_on_the_rate": {"method": "A rough ceiling, as no path was searched: the equilibrium constant, times the rate at which the two products would rejoin if every collision of hard spheres 5 Å across did so, and at most kT/h. A barrier to rejoining, a change of spin or the need to line up makes the real rate lower, perhaps by powers of ten. It's the forward rate alone, in the high-pressure limit, so a small molecule at a reactor's pressure can be far slower, and a surface far faster. The rates aren't checked against measurements, and an error of 10 kJ/mol changes one 8-fold at 300 °C. The methods share their entropies, whose error can be tenfold too, and isn't in the spread.", "200 °C": {"log10_of_the_rate_per_s": {"ωB97M-V": -24.9, "PBE0-D3(BJ)": -22.1, "r²SCAN-D4": -20.4, "ωB97M(2)": -24.6, "CCSD(T)": -24.0}, "spread_across_methods_in_powers_of_ten": 4.4, "in_ωB97M-V": {"set_by": "the products' parting", "ΔH_kJ_per_mol": 400, "log10_of_the_prefactor_of_exp(−ΔH/RT)_per_s": 19.3}}, "300 °C": {"log10_of_the_rate_per_s": {"ωB97M-V": -17.1, "PBE0-D3(BJ)": -14.8, "r²SCAN-D4": -13.4, "ωB97M(2)": -16.9, "CCSD(T)": -16.4}, "spread_across_methods_in_powers_of_ten": 3.6, "in_ωB97M-V": {"set_by": "the products' parting", "ΔH_kJ_per_mol": 399, "log10_of_the_prefactor_of_exp(−ΔH/RT)_per_s": 19.3}}, "400 °C": {"log10_of_the_rate_per_s": {"ωB97M-V": -11.6, "PBE0-D3(BJ)": -9.7, "r²SCAN-D4": -8.5, "ωB97M(2)": -11.5, "CCSD(T)": -11.1}, "spread_across_methods_in_powers_of_ten": 3.1, "in_ωB97M-V": {"set_by": "the products' parting", "ΔH_kJ_per_mol": 398, "log10_of_the_prefactor_of_exp(−ΔH/RT)_per_s": 19.2}}}, "species": [{"species": "AlPhCl2", "name": "dichloro(phenyl)aluminium", "formula": "C6H5AlCl2", "spin": "singlet", "starts_relaxed": {"by the learned potential": 24, "by DFT, until clearly higher": 1}, "in_PBE0-D3(BJ)": {"bonds_to_the_centre": [{"ligand": "Ph", "count": 1, "distances_Å": {"Al–C": 1.918}, "bond_order": 0.82, "relaxed_force_constant_N_per_m": 267, "ligand's_intrinsic_charge_e": -0.31}, {"ligand": "Cl", "count": 2, "distances_Å": {"Al–Cl": 2.088}, "bond_order": 0.95, "relaxed_force_constant_N_per_m": 260, "ligand's_intrinsic_charge_e": -0.37}], "angles_degrees": {"C–Al–Cl": [121], "Cl–Al–Cl": [118]}, "centre's_charge_e": {"intrinsic": 1.04, "Bader": 2.35}, "dipole_moment_D": 2.61, "highest_filled_level_eV": -7.68, "orbital_gap_eV": 6.09, "zero_point_energy_kJ_per_mol": 247.6, "entropy_at_298_K_J_per_mol_K": 395, "strongest_harmonic_infrared_bands_[cm⁻¹,km/mol]": [[514, 118], [599, 160], [713, 39], [721, 39], [1126, 59]], "atoms_Å": "Al 0.000 0.000 0.000; C -2.517 0.752 1.220; C -3.891 0.928 1.273; C -4.674 0.598 0.177; C -4.084 0.091 -0.973; C -2.710 -0.084 -1.024; C -1.902 0.243 0.071; H -1.916 1.014 2.084; H -4.352 1.323 2.170; H -5.747 0.735 0.218; H -4.696 -0.167 -1.828; H -2.261 -0.481 -1.928; Cl 0.917 -0.756 -1.716; Cl 1.205 0.484 1.634"}}, {"species": "AlCl2", "name": "aluminium dichloride", "formula": "AlCl2", "spin": "doublet", "⟨S²⟩_in_ωB97M-V": 0.751, "starts_relaxed": {"by the learned potential": 8, "by DFT, until clearly higher": 3}, "in_PBE0-D3(BJ)": {"bonds_to_the_centre": [{"ligand": "Cl", "count": 2, "distances_Å": {"Al–Cl": 2.101}, "bond_order": 1.0, "relaxed_force_constant_N_per_m": 241, "ligand's_intrinsic_charge_e": -0.36}], "angles_degrees": {"Cl–Al–Cl": [119]}, "centre's_charge_e": {"intrinsic": 0.72, "Bader": 1.63}, "centre's_intrinsic_spin_population": 0.83, "dipole_moment_D": 1.49, "highest_filled_level_eV": -6.72, "orbital_gap_eV": 3.38, "zero_point_energy_kJ_per_mol": 7.0, "entropy_at_298_K_J_per_mol_K": 290, "strongest_harmonic_infrared_bands_[cm⁻¹,km/mol]": [[144, 7], [456, 46], [571, 169]], "atoms_Å": "Al 0.000 0.000 0.000; Cl 0.997 0.455 -1.792; Cl 0.917 -1.303 1.369"}}, {"species": "Ph", "name": "phenyl radical", "formula": "C6H5", "smiles": "[c]1ccccc1", "spin": "doublet", "⟨S²⟩_in_ωB97M-V": 0.759}], "run_times": ["search over shapes, conformers and spins, with the learned potential OrbMol-v2, 3 runs (3 to 14 atoms): 9 to 67 s each on 4 vCPUs (AMD EPYC).", "PBE0-D3(BJ) relaxations and vibrations, in the DFT code (14 atoms): 135 s on 8 vCPUs (AMD EPYC).", "single points in four functionals, with PBE0's charges and bond orders, in the DFT code (14 atoms): 130 s on 8 vCPUs (AMD EPYC).", "PBE0-D3(BJ) relaxations and vibrations, in the DFT code, 2 runs (3 to 11 atoms): 28 to 31 s each on 4 vCPUs (AMD EPYC).", "single points in four functionals, with PBE0's charges and bond orders, in the DFT code, 2 runs (3 to 11 atoms): 10 to 41 s each on 4 vCPUs (AMD EPYC).", "CCSD(T) in a triple-zeta basis, and MP2 in a quadruple-zeta one, in the DFT code, 2 runs (11 to 14 atoms): 76 to 258 s each on 16 vCPUs (AMD EPYC).", "CCSD(T) in a triple-zeta basis, and MP2 in a quadruple-zeta one, in the DFT code (3 atoms): 8 s on 4 vCPUs (AMD EPYC).", "PBE0-D3(BJ) single points of the two unrelaxed fragments, in the DFT code (3 atoms): 9 s on 4 vCPUs (AMD EPYC)."]}